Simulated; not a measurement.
{"formula": "Tl2VCl4", "space_group": "I4/mmm", "property": "relaxed structure and formation energy", "method": {"name": "r²SCAN+U+rVV10 (U = 1 eV on V)", "program": "our DFT code", "known_error": "On oxides and halides with a U in our tests, it missed measured formation enthalpies by 0.03 eV per atom and volumes by 2% on average. Its competing phases and elements may have used any of our builds. Put on one zero, their energies agreed within 0.13 meV per atom in nine of ten, but about one magnetic run in fifty ended in another state."}, "notes": ["A learned potential took the relaxation's first steps, and DFT finished it. No distortion of lower symmetry was looked for, except any that an order of spins or orbitals brings, so the crystal may be unstable against one.", "The values with spin–orbit coupling rest on a further run, with no atom moved and the spins started along c. All the others leave it out. In our tests on six compounds, our DFT code and VASP differed by 0.01 eV per atom on average in the coupling's effect on the formation energy.", "The hull is built from a list of measured and predicted phases of these elements, in the same method. Most of those were relaxed by a learned potential and then loosely by DFT, which in a few left the potential's cell as it was.", "The energies of the metals with a U, and of O₂, F₂ and Cl₂, each have a shift that is fitted to measured formation enthalpies.", "A label such as Cl1 counts that element's sites, in the structure's order.", "The formation energy is relative to hcp Tl, V's fitted energy and Cl₂'s fitted energy.", "Our list of phases has no other structure of this formula, so none was compared.", "Its gap is called direct or indirect in the zone of the magnetic cell, which is twice as large as the crystal's primitive cell and folds its bands.", "In our tests on five chlorides and bromides, the gap in r²SCAN with a U was up to 1.5 eV too narrow.", "With spin–orbit coupling a gap in r²SCAN+U+rVV10 is usually too narrow, so it needn't be nearer the real one than the gap without.", "r²SCAN+U+rVV10 can choose the wrong magnetic order, or give one to a crystal that really has none."], "values": {"formation_energy_eV_per_atom": -1.347, "energy_above_hull_meV_per_atom": 26, "band_gap_eV": 2.62, "gap_is_direct": true, "least_direct_gap_eV": 2.62, "density_g_per_cm3": 5.28, "volume_Å3_per_atom": 27.02, "magnetic_order": "antiferromagnetic", "kind_of_order_is_decided_in_this_method": true, "net_moment_μB_per_formula_unit": 0.0, "formation_energy_with_spin_orbit_eV_per_atom": -1.293, "band_gap_with_spin_orbit_eV": 2.37, "dimensions_of_bonding": 3, "is_polar": false, "nearest_neighbours_Å": {"V–Cl": 2.45, "Tl–Cl": 3.12}, "neighbours": {"Tl": "9 Cl (1 at 3.12, 4 at 3.34 and 4 at 3.47 Å)", "V": "6 Cl (4 at 2.45 and 2 at 2.50 Å) [VCl₆ octahedron]", "Cl1": "2 V at 2.45 Å (180° apart) and 4 Tl at 3.34 Å", "Cl2": "1 V at 2.50 Å and 5 Tl (1 at 3.12 and 4 at 3.47 Å)"}, "lowest_mixture_of_other_formulas": [{"formula": "TlVCl3", "space_group": "Pnma", "share_of_atoms": 0.714, "formation_energy_eV_per_atom": -1.459, "structure_is_by_analogy": true}, {"formula": "TlCl", "space_group": "Pm-3m", "share_of_atoms": 0.286, "formation_energy_eV_per_atom": -1.158, "structure_is_from": "the Materials Project"}], "energy_above_that_mixture_meV_per_atom": 26}, "structure": {"cell": {"a": 4.897, "c": 15.777}, "sites": [["Tl", "4e", 0, 0, 0.3563], ["V", "2a", 0, 0, 0], ["Cl", "4c", 0, 0.5, 0], ["Cl", "4e", 0, 0, 0.1583]], "relaxed_in": "r²SCAN+U+rVV10 (U = 1 eV on V)", "before_relaxation": {"source": "a calculated one from the Alexandria database", "space_group": "I4/mmm", "cell": {"a": 4.964, "c": 16.042}, "sites": [["Tl", "4e", 0, 0, 0.3564], ["V", "2a", 0, 0, 0], ["Cl", "4c", 0, 0.5, 0], ["Cl", "4e", 0, 0, 0.1548]]}}, "notes_on_the_results": {"notes": ["Through its 9 Cl, Tl shares faces with 5 Tl and 4 V, edges with 4 Tl, and corners with 8 Tl and 1 V. Through its 6 Cl, V shares faces with 8 Tl, and corners with 2 Tl and 4 V (V–Cl–V 180°).", "Occupations of the d shells' natural orbitals, out of 1 for each spin, with U = 1 eV on V: V, majority 0.99 × 3, 0.17, 0.15 and minority 0.13, 0.12, 0.04 × 3."]}, "run_times": {"relaxation_and_ground_state": ["The learned potential PET-OMat, first guess at the structure, which DFT may not use (7 atoms): 7 s on 4 vCPUs (Intel Xeon).", "Our DFT code, r²SCAN+U+rVV10 single point, 6 runs (spin-polarised): from 8 s (7 atoms, 32 k-points, light settings) to 21 s (14 atoms, 32 k-points, light settings) on 4 vCPUs (Intel Xeon), summing to 71 s.", "Our DFT code, r²SCAN+U+rVV10 relaxation (7 atoms, 75 k-points, spin-polarised, 6 steps): 22 s on 4 vCPUs (Intel Xeon).", "Our DFT code, r²SCAN+U+rVV10 relaxation, 2 runs (spin-polarised): 15 s (7 atoms, 243 k-points, 2 steps) and 21 s (14 atoms, 120 k-points, 4 steps) on 16 vCPUs (Intel Xeon).", "Our DFT code, r²SCAN+U+rVV10 single point (7 atoms, 32 k-points, light settings): 15 s on 4 vCPUs (Intel Xeon).", "Our DFT code, r²SCAN+U+rVV10 single point with band energies, 3 runs (14 atoms, spin-polarised): from 8 s (16 k-points, bands at 11 k-points) to 20 s (120 k-points, bands at 52 k-points) on 16 vCPUs (Intel Xeon), summing to 40 s.", "Our DFT code, r²SCAN+U+rVV10+SOC single point with band energies, 2 runs (14 atoms, 16 k-points): 23 s (bands at 11 k-points) and 28 s (with a search for the band edges over many further k-points) on 16 vCPUs (Intel Xeon).", "Together these used 42 vCPU-minutes."]}}